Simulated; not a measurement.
{"formula": "GaAl3P4", "space_group": "P-43m", "property": "lattice thermal conductivity", "of": {"temperature_K": 300}, "method": {"name": "the phonons' Boltzmann equation with three-phonon, four-phonon and isotope scattering, and wave-like tunnelling between branches, on forces from r²SCAN", "program": "The DFT code, phono3py 4.13 and FourPhonon 1.3, with our own scripts for the force constants", "known_error": "In our test of r²SCAN near 300 K on 44 crystals that are bonded in three dimensions, it lay typically 13% above single crystals' measured values and 50% above polycrystals', and one in ten was off by a factor of 2."}, "notes": ["The conductivity is the ordered model's. Scattering by disorder is left out, so the disordered alloy's may be several times lower, above all where it mixes unlike masses.", "The conductivity is a mean over directions, for the perfect lattice as it is at 0 K, whether or not that survives to this temperature.", "The force constants were fitted to the forces in 78 randomly displaced supercells, with Born charges found by perturbation theory with r²SCAN.", "The strongest bonds set the cubic forces' share, which says little of a loosely held atom.", "The carriers' medians are weighted by the heat that each mode carries, and that of the free path needn't be the product of the other two. These medians follow whichever modes still carry the heat, so more scattering can raise them.", "Branches are counted from the lowest at each wavevector.", "The phonons' mesh has 1,331 wavevectors, and a listed mode's share of the heat is that of all its equivalent wavevectors together. The modes nearest Γ also stand for the longer waves that the mesh misses, so their shares, and those of the lowest frequencies, depend on the mesh.", "Tunnelling between branches is in the conductivity, and is left out of the shares of the heat and of the medians. Tunnelling isn't calculated again for any figure in grains, with one isotope or without four-phonon scattering.", "The grains' walls are taken to scatter every phonon.", "Wavevectors q are in the reciprocal axes of the conventional cell.", "The remaining notes are on the crystal's structure and ground state.", "The gap in r²SCAN is typically 20 to 30% too narrow, by our tests."], "structure": {"cell": {"a": 5.474}, "sites": [["Ga", "1a", 0, 0, 0], ["Al", "3c", 0, 0.5, 0.5], ["P", "4e", 0.2502, 0.2502, 0.2502]], "relaxed_in": "r²SCAN", "starting_structure": "an ordered model of a disordered alloy, made by putting other elements into a structure from the Materials Project or the Crystallography Open Database and relaxing it with the learned potential PET-OMat"}, "values": {"conductivity_W_per_m_K": 49, "isotopically_pure_conductivity_W_per_m_K": 50, "conductivity_in_100_nm_grains_W_per_m_K": 18, "lattice_thermal_diffusivity_mm2_per_s": 29, "isochoric_heat_capacity_MJ_per_m3_K": 1.68, "heat_carriers": {"median_free_path_nm": 230, "median_speed_km_per_s": 3.7, "median_lifetime_ps": 56, "percent_of_heat_capacity_that_carries_half_the_heat": 1.6}, "frequency_below_which_heat_is_carried_cm-1": {"50%": 78, "90%": 191}, "percent_of_heat_by_frequency_cm-1": {"0 to 50": 26, "50 to 75": 20, "75 to 100": 17, "100 to 125": 9, "125 to 150": 6, "150 to 175": 8, "175 to 200": 5, "200 to 225": 3, "225 to 250": 2, "over 250": 4}, "percent_of_heat_by_branch": {"1": 31, "2": 23, "3": 19, "4": 1, "5": 2, "6": 4, "7 to 24": 20}, "modes_that_carry_the_most_heat": [{"branch": 3, "at": "q = (1/11, 0, 0)", "equivalent_wavevectors": 6, "frequency_cm-1": 39, "speed_km_per_s": 6.9, "lifetime_ps": 290, "percent_of_heat": 5.9}, {"branch": 1, "at": "q = (1/11, 1/11, 0)", "equivalent_wavevectors": 12, "frequency_cm-1": 27, "speed_km_per_s": 3.5, "lifetime_ps": 480, "percent_of_heat": 4.2}, {"branch": 1, "at": "q = (1/11, 0, 0)", "equivalent_wavevectors": 6, "frequency_cm-1": 26, "speed_km_per_s": 4.7, "lifetime_ps": 390, "percent_of_heat": 3.7}, {"branch": 2, "at": "q = (1/11, 0, 0)", "equivalent_wavevectors": 6, "frequency_cm-1": 26, "speed_km_per_s": 4.7, "lifetime_ps": 390, "percent_of_heat": 3.7}, {"branch": 1, "at": "q = (2/11, 1/11, 0)", "equivalent_wavevectors": 24, "frequency_cm-1": 48, "speed_km_per_s": 4.2, "lifetime_ps": 170, "percent_of_heat": 3.5}, {"branch": 3, "at": "q = (1/11, 1/11, 0)", "equivalent_wavevectors": 12, "frequency_cm-1": 59, "speed_km_per_s": 7.2, "lifetime_ps": 82, "percent_of_heat": 3.2}, {"branch": 3, "at": "q = (2/11, 1/11, 0)", "equivalent_wavevectors": 24, "frequency_cm-1": 88, "speed_km_per_s": 6.3, "lifetime_ps": 58, "percent_of_heat": 2.6}, {"branch": 1, "at": "q = (2/11, 1/11, 1/11)", "equivalent_wavevectors": 24, "frequency_cm-1": 52, "speed_km_per_s": 3.9, "lifetime_ps": 130, "percent_of_heat": 2.2}], "heat_capacity_weighted_anharmonic_linewidth_percent_of_frequency": 0.36, "cubic_forces_at_classical_thermal_displacements_percent_of_harmonic": 15, "four_phonon_percent_of_heat_carrying_phonons_scattering": 6, "tunnelling_percent_of_conductivity": 1}, "ground_state": {"method": "r²SCAN", "program": "dft", "energy_above_hull_meV_per_atom": 3, "magnetic_order": "none"}, "notes_on_the_results": {"notes": ["The conductivity would be 7% higher without four-phonon scattering, and 2% lower in the relaxation-time approximation.", "Our own correction for the longest sound waves, which phono3py's mesh samples poorly, gives 11% of the conductivity.", "A separate calculation of its harmonic spectrum, by frozen waves, found no imaginary mode at its own wavevectors."]}, "run_times": {"this_property": ["Drawing of randomly displaced supercells: 2 s on 4 vCPUs (AMD EPYC).", "r²SCAN single point, 48 runs: from 5 s to 10 s (both of those: 40 atoms, 12 k-points) on 16 vCPUs (AMD EPYC), summing to 5.6 min.", "r²SCAN single point, 34 runs: from 8 s (24 atoms, 9 k-points) to 15 s (32 atoms, 12 k-points) on 4 vCPUs (AMD EPYC), summing to 6.4 min.", "r²SCAN DFPT permittivity and Born charges with their ground state (8 atoms, 5×5×5 k-mesh, 5×5×5 k-mesh for the density and further k-points of its own for the field's response): 14 s on 4 vCPUs (AMD EPYC).", "phono3py and FourPhonon, phonon Boltzmann transport with three-phonon scattering and randomly sampled four-phonon processes, after a fit of force constants to given forces (8 atoms, 1,331 three-phonon q-points): 55 s on 16 vCPUs (AMD EPYC).", "Together these used 2.2 vCPU-hours."]}}